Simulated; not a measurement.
{"formula": "Ca2Pt2In", "space_group": "Immm", "property": "relaxed structure and formation energy", "method": {"name": "r²SCAN", "program": "our DFT code", "known_error": "On alloys and other crystals with few anions or none in our tests, it missed measured formation enthalpies by 0.05 eV per atom and volumes by 1.5% on average. Its competing phases and elements may have used any of our builds. Put on one zero, their energies agreed within 0.13 meV per atom in nine of ten, but about one magnetic run in fifty ended in another state."}, "notes": ["A learned potential took the relaxation's first steps, and DFT finished it. No distortion of lower symmetry was looked for, except any that an order of spins or orbitals brings, so the crystal may be unstable against one.", "The values with spin–orbit coupling rest on a further run, with no atom moved. All the others leave it out. In our tests on six compounds, our DFT code and VASP differed by 0.01 eV per atom on average in the coupling's effect on the formation energy.", "The hull is built from a list of measured and predicted phases of these elements, in the same method. Most of those were relaxed by a learned potential and then loosely by DFT, which in a few left the potential's cell as it was.", "In our tests the cohesive energies of 22 transition metals missed by 0.4 eV per atom on average, and a compound carries its elements' errors in proportion.", "The states at the Fermi level are averaged over about 0.1 eV.", "The formation energy is relative to fcc Ca, fcc Pt and tetragonal In."], "values": {"formation_energy_eV_per_atom": -0.967, "energy_above_hull_meV_per_atom": 21, "cohesive_energy_eV_per_atom": 4.55, "band_gap_eV": 0.0, "states_at_fermi_level_per_eV_per_atom": 0.43, "unenhanced_sommerfeld_coefficient_mJ_per_K2_per_mol_of_atoms": 1.01, "density_g_per_cm3": 8.62, "volume_Å3_per_atom": 22.54, "magnetic_order": "none", "formation_energy_with_spin_orbit_eV_per_atom": -0.938, "band_gap_with_spin_orbit_eV": 0.0, "states_at_fermi_level_with_spin_orbit_per_eV_per_atom": 0.43, "dimensions_of_bonding": 3, "is_polar": false, "nearest_neighbours_Å": {"Pt–Pt": 2.7, "Pt–In": 2.72, "Ca–Pt": 3.05}, "neighbours": {"Ca": "6 Pt (2 at 3.05 and 4 at 3.12 Å), 4 In (2 at 3.39 and 2 at 3.43 Å) and 5 Ca (1 at 3.45 and 4 at 3.78 Å)", "Pt": "2 Pt at 2.70 and 3.14 Å, 2 In at 2.72 Å and 6 Ca (2 at 3.05 and 4 at 3.12 Å)", "In": "4 Pt at 2.72 Å and 8 Ca (4 at 3.39 and 4 at 3.43 Å) [distorted icosahedron]"}, "lowest_mixture_of_other_formulas": [{"formula": "CaPtIn", "space_group": "Pnma", "share_of_atoms": 0.6, "formation_energy_eV_per_atom": -0.944, "structure_is_from": "the Materials Project"}, {"formula": "CaPt", "space_group": "P6_3/mmc", "share_of_atoms": 0.4, "formation_energy_eV_per_atom": -0.971, "structure_is_by_analogy": true}], "energy_above_that_mixture_meV_per_atom": -13}, "structure": {"cell": {"a": 4.446, "b": 5.838, "c": 8.683}, "sites": [["Ca", "4i", 0, 0, 0.3013], ["Pt", "4g", 0, 0.2688, 0], ["In", "2b", 0, 0.5, 0.5]], "relaxed_in": "r²SCAN", "before_relaxation": {"source": "a calculated one from the Alexandria database", "space_group": "Immm", "cell": {"a": 4.505, "b": 5.856, "c": 8.695}, "sites": [["Ca", "4i", 0, 0, 0.3014], ["Pt", "4g", 0, 0.2683, 0], ["In", "2b", 0, 0.5, 0.5]]}}, "notes_on_the_results": {"notes": ["The crystal lies 21 meV per atom above another structure of this formula, one from the Materials Project in space group C2/c. That structure has a formation energy of −0.988 eV per atom and 22.6 Å³ per atom, and is listed with 10 atoms in its primitive cell. On its own mesh of k-points, that structure's gap is zero in r²SCAN. The Materials Project or the COD lists a sample in that space group.", "No lower state came from starting with parallel or opposed spins."]}, "run_times": {"relaxation_and_ground_state": ["The learned potential PET-MAD, first guess at the structure, which DFT may not use (5 atoms): 10 s on 4 vCPUs (Intel Xeon).", "Our DFT code, r²SCAN single point, 8 runs: from 7 s (5 atoms, 256 k-points, light settings) to 25 s (5 atoms, 864 k-points) on 4 vCPUs (Intel Xeon), summing to 1.8 min.", "Our DFT code, r²SCAN single point, 3 runs (10 atoms, 128 k-points, spin-polarised, light settings): 6 to 20 s each on 16 vCPUs (Intel Xeon), summing to 38 s.", "Our DFT code, r²SCAN relaxation (5 atoms, 432 k-points, 6 steps): 16 s on 4 vCPUs (Intel Xeon).", "Our DFT code, r²SCAN relaxation (5 atoms, 864 k-points, 4 steps): 12 s on 16 vCPUs (Intel Xeon).", "Our DFT code, r²SCAN single point with band energies (5 atoms, 576 k-points, bands at 322 k-points): 22 s on 16 vCPUs (Intel Xeon).", "Our DFT code, r²SCAN single point with density of states (5 atoms, 256 k-points, 2,048-point k-mesh for the density of states): 21 s on 4 vCPUs (Intel Xeon).", "Our DFT code, r²SCAN+SOC single point with density of states (5 atoms, 256 k-points, 2,048-point k-mesh for the density of states): 35 s on 16 vCPUs (Intel Xeon).", "Together these used 39 vCPU-minutes."]}}